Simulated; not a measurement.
{"formula": "KCaTiCl6", "space_group": "C2/c", "property": "band gap", "method": {"name": "HSE06, without phonons or spin–orbit coupling", "program": "dft", "known_error": "In our tests on 44 magnetic insulators of 3d metals, HSE06 missed the measured gap, mostly an edge of absorption, by 0.7 eV on average, and was usually too wide."}, "notes": ["Excitations within a partly filled d shell can absorb light far below this gap.", "Coordinates of k are in the reciprocal axes of the conventional cell.", "The remaining notes are on the crystal's structure and ground state.", "The crystal's structure is within 0.1 Å of space group P-31c.", "r²SCAN+U+rVV10 can choose the wrong magnetic order, or give one to a crystal that really has none.", "A U can give moments to a compound with one d electron that really has none, as it does the metal SrVO₃, and VO₂, whose ions really pair.", "With a U, an order of the d orbitals can distort a crystal far more than it really does."], "caution": "The crystal's structure or ground state is in some doubt; see the notes after the results.", "values": {"band_gap_eV": 2.8, "gap_type": "direct", "valence_top_at": "zone-boundary point k = (0, 1, 0)", "conduction_bottom_at": "zone-boundary point k = (0, 1, 0)", "least_direct_gap_eV": 2.8, "sizes_of_the_largest_moments_within_atomic_spheres_μB": {"Ti": 0.83}}, "structure": {"cell": {"a": 6.793, "b": 11.656, "c": 12.925, "beta": 90.34}, "sites": [["K", "4a", 0, 0, 0], ["Ca", "4e", 0, 0.3326, 0.25], ["Ti", "4e", 0, 0.6679, 0.25], ["Cl", "8f", 0.1324, 0.4844, 0.8608], ["Cl", "8f", 0.1623, 0.193, 0.8614], ["Cl", "8f", 0.2064, 0.1754, 0.3604]], "relaxed_in": "r²SCAN+U+rVV10 (U = 1.4 eV on Ti)", "starting_structure": "a calculated one from the Alexandria database"}, "ground_state": {"method": "r²SCAN+U+rVV10", "program": "dft", "energy_above_hull_meV_per_atom": 14, "band_gap_eV": 1.79, "magnetic_order": "ferromagnetic", "kind_of_order_is_decided_in_this_method": false}, "notes_on_the_results": {"notes": ["Both edges belong to the majority spin.", "The remaining notes are on the crystal's structure and ground state.", "The crystal's relaxation began in space group P-31c with 18 atoms in the primitive cell, and didn't keep that symmetry.", "The magnetic order is undecided, since the lowest states are too close to rank with confidence."]}, "run_times": {"this_property": ["HSE06 single point with band energies (18 atoms, 18 k-points, bands at 4 k-points, spin-polarised): 41 s on 16 vCPUs (Intel Xeon)."]}}